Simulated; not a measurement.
{"formula": "TlInNpCl6", "space_group": "P4_2nm", "property": "orbital make-up of the electronic states", "method": {"name": "r²SCAN+U (U = 1 eV on Np), with Löwdin's projections of the states", "program": "dft", "known_error": "We haven't tested it with a U on an f shell, and without a U another choice of orbitals often changes a share by 10 to 60% of itself, and typically moves a centre by 0.1 eV, or by 0.3 for an early metal's d and 0.7 for a metal's p."}, "notes": ["The DFT code projects the states on free atoms' orbitals, made orthogonal by Löwdin's method, and our own script averages over energy, so counts and shares are approximate.", "A shell's centre is the mean energy of the middle 80% of its filled states, over all its element's atoms, and its marks are the means around their 10% and 90% points. Its count includes its share of the bonds, so a formally empty shell has one too.", "Energies are from the valence-band top, and states are counted down to −12 eV, or −17 for Tl 6s, Tl 6p, In 5s, In 5p, Np 6d and Cl 3p. A shell may have gaps between its marks, so its centre is a mean and needn't be a level. Weight in a distant band can pull a mark far out, and the centre too.", "The U lowers the filled states of the shell that it acts on and raises the empty ones, so these figures depend on its size.", "In reality the 5f states of Np are much changed by spin–orbit coupling and by correlation, which are left out, so their figures are only a rough guide.", "The shares of the highest filled and the lowest empty state are means over any states that are degenerate with them. Those within 0.3 eV can differ, since a flatter band nearby can outweigh that state.", "The rest of the states lies in shells that aren't named, such as most elements' outer s, or in no orbital, as between the atoms. Most metals' empty p shells aren't projected on, so their neighbours' counts and shares take in part of that weight.", "The d shell of Np is wide enough to take in part of the neighbours' states, so its weight in the filled states can be too high.", "These states are calculated without spin–orbit coupling, which would split In 5p and Tl 6p.", "The remaining notes are on the crystal's structure and ground state.", "The ground state's moments on neptunium are the spins alone, without the orbital moments that spin–orbit coupling brings. The real moments on neptunium, and their order, may be quite different, or they may vanish.", "r²SCAN+U can choose the wrong magnetic order, or give one to a crystal that really has none."], "caution": "The crystal's structure or ground state is in some doubt; see the notes after the results.", "values": {"filled_shells": {"Tl 6s": {"electrons_per_atom": 2.0, "centre_eV": -3.71, "lower_mark_eV": -5.0, "upper_mark_eV": -1.3}, "Tl 6p": {"electrons_per_atom": 0.6, "centre_eV": null, "lower_mark_eV": null, "upper_mark_eV": -2.1}, "In 5s": {"electrons_per_atom": 1.9, "centre_eV": -1.94, "lower_mark_eV": -4.4, "upper_mark_eV": -0.4}, "In 5p": {"electrons_per_atom": 0.7, "centre_eV": null, "lower_mark_eV": null, "upper_mark_eV": -2.2}, "Np 6d": {"electrons_per_atom": 2.1, "centre_eV": null, "lower_mark_eV": null, "upper_mark_eV": -2.5}, "Np 5f": {"electrons_per_atom": 3.8, "centre_eV": -1.79, "lower_mark_eV": -2.8, "upper_mark_eV": -1.1}, "Cl 3p": {"electrons_per_atom": 5.3, "centre_eV": -2.64, "lower_mark_eV": -3.9, "upper_mark_eV": -1.6}}, "shares_within_0.3_eV_of_the_valence_band_top_percent": {"Cl 3p": 41, "In 5s": 40, "Np 5f": 10, "Tl 6s": 4, "Np 6d": 2, "Tl 6p": 1, "the rest": 2}, "shares_within_0.3_eV_of_the_conduction_band_bottom_percent": {"Np 5f": 84, "Cl 3p": 13, "In 5p": 1, "In 5s": 1, "the rest": 2}, "shares_of_the_highest_filled_state_percent": {"Cl 3p": 46, "In 5s": 35, "Np 5f": 10, "Tl 6s": 7, "the rest": 2}, "shares_of_the_lowest_empty_state_percent": {"Np 5f": 86, "Cl 3p": 11, "In 5p": 1, "the rest": 2}, "other_spins_edge_below_the_valence_band_top_eV": 0.31, "other_spins_edge_above_the_conduction_band_bottom_eV": 0.72, "top_and_bottom_have_opposite_spins": false}, "structure": {"cell": {"a": 6.997, "c": 13.44}, "sites": [["Tl", "2a", 0, 0, 0], ["In", "2a", 0, 0, 0.3302], ["Np", "2a", 0, 0, 0.664], ["Cl", "4c", 0.1795, 0.1795, 0.5197], ["Cl", "4c", 0.1837, 0.1837, 0.805], ["Cl", "4c", 0.2358, 0.2358, 0.1654]], "relaxed_in": "r²SCAN+U (U = 1 eV on Np)", "starting_structure": "a calculated one from the Alexandria database"}, "ground_state": {"method": "r²SCAN+U", "program": "dft", "energy_above_hull_meV_per_atom": 143, "magnetic_order": "ferromagnetic", "kind_of_order_is_decided_in_this_method": false}, "notes_on_the_results": {"notes": ["Part of Tl 6p lies far down, among the s bands, which pull its lower mark down to −14.8 eV, and can pull its centre too, which comes out at −5.11 eV, so neither is given as a value.", "Part of In 5p lies far down, among the s bands, which pull its lower mark down to −14.7 eV, and can pull its centre too, which comes out at −5.08 eV, so neither is given as a value.", "Part of Np 6d lies far down, among the s bands, which pull its lower mark down to −14.9 eV, and can pull its centre too, which comes out at −5.40 eV, so neither is given as a value.", "The remaining notes are on the crystal's structure and ground state.", "The magnetic order is undecided, since the lowest states are too close to rank with confidence.", "The gap depends on the order: in r²SCAN+U and on the same k-points, another state, with opposed spins and no net moment, has a gap that is 0.13 eV wider.", "The electrons with a U may settle in several states, and this is the lowest that a search found in this cell."]}, "run_times": {"this_property": ["r²SCAN+U single point with density of states (18 atoms, 48 k-points, 320-point k-mesh for the density of states, spin-polarised): 3.5 min on 16 vCPUs (Intel Xeon)."]}}